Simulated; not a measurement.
{"formula": "Y2GeRuO8", "space_group": "C2", "property": "dielectric response", "method": {"name": "r²SCAN finite displacements for the vibrations and the Born charges, by forces and Berry phases, and HSE06 perturbation theory for the electronic permittivity, at 0 K, in its magnetic order", "program": "dft", "known_error": "In our tests of this method on magnetic insulators in which HSE06 gave a value, most of them with a U, the electronic permittivity was typically 5% from the measured one (12 crystals, whose mean errors reached 10%), and the static one typically 7% (15, many measured at room temperature, whose mean errors reached 21%), but no tested crystal had a moment on a 4d or 5d metal."}, "notes": ["Perturbation theory here doesn't take r²SCAN with spin, so the electronic permittivity is HSE06's, on the same structure.", "The indices and the reflectance, at normal incidence, hold well below the gap and above the vibrations, and the polarisability is by Clausius and Mossotti's relation. A single permittivity is a mean over directions, and the single index and the reflectance follow from the mean electronic permittivity. The principal indices are listed lowest first, and the birefringence is their spread.", "Tensors have x along a and y in the plane of a and b, and a Born tensor is that of the atom at its site's listed position, with a row for each direction of the field. An element's sites are numbered in the structure's order.", "The listed frequencies are harmonic, at Γ and transverse, with each degenerate set given once. Stability away from Γ wasn't calculated.", "The remaining notes are on the crystal's structure and ground state.", "r²SCAN can choose the wrong magnetic order, or give one to a crystal that really has none."], "caution": "Some of these results are doubtful; see the notes after them.", "values": {"static_permittivity": 36.1, "electronic_permittivity": 4.8, "ionic_permittivity": 31.3, "refractive_index": 2.19, "principal_refractive_indices": [2.099, 2.216, 2.252], "birefringence": 0.153, "reflectance_below_the_gap": 0.139, "electronic_polarisability_Å3_per_formula_unit": 18.9, "static_permittivity_tensor": [[74.8, 0, -17.6], [0, 12.0, 0], [-17.6, 0, 21.4]], "electronic_permittivity_tensor": [[5.06, 0, -0.05], [0, 4.41, 0], [-0.05, 0, 4.93]], "born_charges_e": [{"site": "Y1", "mean": 4.39, "tensor": [[4.48, 0, -0.23], [0, 4.77, 0], [1.1, 0, 3.93]]}, {"site": "Y2", "mean": 4.33, "tensor": [[4.9, 0, 0.39], [0, 3.21, 0], [-0.19, 0, 4.9]]}, {"site": "Ge", "mean": 3.67, "tensor": [[3.33, 0, -0.38], [0, 4.1, 0], [-0.97, 0, 3.59]]}, {"site": "Ru", "mean": 5.4, "tensor": [[6.93, 0, -0.2], [0, 3.98, 0], [-0.88, 0, 5.29]]}, {"site": "O1", "mean": -2.26, "tensor": [[-3.48, -1.37, 0.61], [-1.14, -2.12, 0.55], [0.62, 0.61, -1.17]]}, {"site": "O2", "mean": -2.24, "tensor": [[-2.69, 0.23, 0.13], [0.35, -2.35, -0.47], [0.11, -0.25, -1.68]]}, {"site": "O3", "mean": -2.19, "tensor": [[-2.05, 0.34, 0.05], [0.33, -2.19, -0.36], [0.3, -0.33, -2.35]]}, {"site": "O4", "mean": -2.21, "tensor": [[-1.6, -0.39, -0.57], [-0.32, -1.37, -0.48], [-0.56, -0.38, -3.65]]}], "infrared_active_frequencies_cm-1": [77, 145, 154, 168, 177, 189, 197, 217, 235, 236, 250, 260, 279, 298, 316, 346, 350, 354, 362, 366, 407, 431, 453, 462, 527, 641, 649, 659, 703, 733, 740, 762, 796], "permittivity_that_each_adds": [21.5, 0.52, 0.14, 1.24, 0.83, 0.47, 1.42, 0.04, 0.2, 0.0, 0.12, 0.12, 0.9, 0.01, 0.21, 0.39, 0.22, 0.09, 0.01, 0.73, 0.09, 0.04, 0.28, 0.22, 0.0, 0.47, 0.43, 0.19, 0.18, 0.11, 0.1, 0.01, 0.0], "other_optical_frequencies_cm-1": [], "highest_polar_longitudinal_frequency_cm-1": 824}, "structure": {"cell": {"a": 6.92, "b": 11.075, "c": 4.92, "beta": 131.24}, "sites": [["Y", "2a", 0, 0, 0], ["Y", "2b", 0, 0.2653, 0.5], ["Ge", "2a", 0, 0.5118, 0], ["Ru", "2b", 0, 0.724, 0.5], ["O", "4c", 0.1434, 0.8337, 0.4064], ["O", "4c", 0.1571, 0.4247, 0.9], ["O", "4c", 0.2183, 0.5976, 0.4112], ["O", "4c", 0.2259, 0.1712, 0.0533]], "relaxed_in": "r²SCAN", "starting_structure": "a guess, made by putting other elements into another crystal's structure, and relaxing or resizing it with learned potentials"}, "ground_state": {"method": "r²SCAN", "program": "dft", "energy_above_hull_meV_per_atom": 18, "magnetic_order": "antiferromagnetic"}, "notes_on_the_results": {"notes": ["Those differ slightly, which adds to the error of any difference between the runs, and can by itself fail a check.", "Of the 31.3 that the ions add to the mean permittivity, 21.5 comes from the vibration at 77 cm⁻¹ (kinetic energy 41% O, 30% Y and 22% Ru). The polar vibrations' mean frequency, weighted by what each adds and taken over inverse squares, is 91 cm⁻¹.", "The lowest optical vibration's kinetic energy is 41% O, 30% Y and 22% Ru, and the highest one's 97% O.", "In this method a strain lowers the structure's energy, so it is mechanically unstable, and these values are for it undistorted.", "Where the gap without exact exchange is narrow or closed, as it is here, HSE06's electronic permittivity can be far off.", "For comparison, the crystal was relaxed again and calculated wholly in PBEsol, with a U of 3.5 eV on Ru. Its volume there is 1.4% smaller. Its gap on the k-mesh is then 0.69 eV. That gives a mean electronic permittivity of 6.64 and a static one of 29.0, with the lowest vibration at 103 cm⁻¹. That relaxation, and any run in PBEsol with phonons or Berry phases, count in this record's times, but not in its values.", "The remaining notes are on the crystal's structure and ground state.", "Without a U, the gap in r²SCAN of a compound with moments on an open d shell can be several times too narrow.", "The ground state leaves out spin–orbit coupling, which is strong on Ru, and can change or remove the moments, and with them the order and any gap."]}, "run_times": {"this_property": ["r²SCAN finite-difference Γ-point phonons with their ground state (24 atoms, 144 k-points, spin-polarised): 53 min on 16 vCPUs (Intel Xeon).", "r²SCAN single point with Berry-phase polarisation, 37 runs (24 atoms, 180 k-points, spin-polarised): 31 s to 3.8 min each on 16 vCPUs, summing to 41 min.", "HSE06 single point (24 atoms, 32 k-points, spin-polarised): 1.8 min on 16 vCPUs (Intel Xeon).", "HSE06 DFPT permittivity and Born charges with their ground state (24 atoms, 32 k-points, further k-points of its own for the field's response, spin-polarised): 6.9 min on 32 vCPUs (AMD EPYC).", "r²SCAN finite-difference Γ-point phonons with their ground state (24 atoms, 540 k-points, spin-polarised): 4.0 h on 16 vCPUs (Intel Xeon).", "PBEsol+U single point, 4 runs (24 atoms, spin-polarised): from 18 s (3×3×3 k-mesh, light settings) to 27 s (32 k-points) on 4 vCPUs (AMD EPYC), summing to 88 s.", "PBEsol+U single point, 2 runs (24 atoms, spin-polarised): 27 s (144 k-points) and 38 s (192 k-points) on 16 vCPUs (AMD EPYC).", "PBEsol+U search for the lowest filling of the orbitals, 2 runs (24 atoms, 12 k-points, spin-polarised, light settings): 14 s each on 4 vCPUs (AMD EPYC).", "PBEsol+U relaxation (24 atoms, 63 k-points, spin-polarised, 6 steps): 33 s on 16 vCPUs (AMD EPYC).", "PBEsol+U single point with band energies, 2 runs (24 atoms, 144 k-points, spin-polarised): 25 s (bands at 10 k-points) and 68 s (bands at 147 k-points) on 16 vCPUs (AMD EPYC).", "PBEsol+U DFPT Γ-point phonons, permittivity and Born charges with their ground state (24 atoms, 144 k-points, further k-points of its own for the field's response, spin-polarised): 23 min on 16 vCPUs (Intel Xeon).", "Together these used 100 vCPU-hours."]}}